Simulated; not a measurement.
{"formula": "V2O5", "space_group": "Pmmn", "property": "relaxed structure and ground state", "method": {"name": "LDA", "program": "dft", "in_general": "The crystal is relaxed with density functional theory in a plane-wave PAW code, using LDA, the local density approximation, with spin. DFT starts from a learned potential's guess (PET-MAD or PET-OMat) where that lies near the starting structure, and from the starting structure too where the guess goes far. A few collinear magnetic orders are tried wherever a moment survives, and the relaxation keeps the starting symmetry unless such an order lowers it. All this is at 0 K, for perfectly ordered crystals, without zero-point energy, spin–orbit coupling, a Hubbard U or long-range dispersion forces.", "caveats": ["Its PAW files were made for PBE, and in tests two programs' LDA formation energies typically differed by 0.01 eV per atom, and by 0.02 in oxides."]}, "values": {"volume_Å3_per_atom": 11.62, "density_g_per_cm3": 3.71, "formation_energy_eV_per_atom": -2.553, "band_gap_eV": 1.37, "least_direct_gap_eV": 1.88, "magnetic_order": "none"}, "structure": {"origin_choice": 2, "cell": {"a": 3.519, "b": 11.6, "c": 3.985}, "sites": [["V", "4e", 0.25, 0.1019, 0.1051], ["O", "2a", 0.25, 0.25, 1.0112], ["O", "4e", 0.25, 0.1015, 0.5024], ["O", "4e", 0.25, 0.568, 0.996]], "relaxed_in": "LDA", "starting_structure": "a measured one from the Crystallography Open Database", "before_relaxation": {"space_group": "Pmmn", "origin_choice": 2, "cell": {"a": 3.564, "b": 11.512, "c": 4.368}, "sites": [["V", "4e", 0.25, 0.1012, 0.1083], ["O", "2a", 0.25, 0.25, 0.999], ["O", "4e", 0.25, 0.1043, 0.469], ["O", "4e", 0.25, 0.5689, 0.997]]}}, "measured": ["Measured at 292 K: a = 3.564 Å, b = 11.512 Å and c = 4.368 Å (Enjalbert and Galy, Acta Crystallographica C, 1986; COD 2020756). The relaxed volume is 9.2% smaller. In the measured cell, the relaxed fractional coordinates put every atom within 0.15 Å of its measured place."], "notes_on_the_results": {"notes": ["Relaxed V₂O₅: space group Pmmn, 14 atoms in the primitive cell, 11.62 Å³ per atom, 3.71 g/cm³", "Neighbours: V has 6 O (5 at 1.58 to 2.02 and 1 at 2.40 Å) [VO₆ octahedron, uneven bonds, angles 75 to 103°]. O1 has 2 V at 1.76 Å (155° apart). O2 has 2 V at 1.58 and 2.40 Å (180° apart). O3 has 3 V (2 at 1.85 and 1 at 2.02 Å). The shortest V–V distance is 3.06 Å.", "The strongest bonds, judged by their lengths, began as layers and now form a three-dimensional network. A bond that joins them, V–O, has shortened from 2.79 to 2.40 Å.", "Formation energy: −2.553 eV per atom, from bcc V (space group Im-3m) and O₂ molecules.", "Magnetism: no moments survive from a start with parallel spins.", "Band gap (LDA): 1.37 eV, indirect, from the zone-boundary point k = (0.5, 0, 0.5) to Γ. The least direct gap is 1.88 eV, at the zone-boundary point k = (0, 0, 0.5). Here k is in the reciprocal axes of the conventional cell."]}, "run_times": {"this_calculation": ["LDA single point, 2 runs (14 atoms): 10 s (224 k-points) and 14 s (60 k-points, spin-polarised) on 4 vCPUs (Intel Xeon).", "LDA relaxation, 2 runs (14 atoms, 60 k-points): 15 s (2 steps) and 27 s (9 steps) on 4 vCPUs (Intel Xeon).", "LDA single point with band energies, 3 runs (14 atoms, 60 k-points): from 5 s (bands at 10 k-points) to 20 s (bands at 101 k-points) on 4 vCPUs, summing to 32 s.", "Together these used 6.5 vCPU-minutes."]}}